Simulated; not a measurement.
{"material": "amorphous In₇₆Si₁₃Sn₆W₅ oxide", "nominal_atomic_percent": {"In": 28.46, "O": 62.55, "Si": 4.87, "Sn": 2.25, "W": 1.87}, "how_its_cells_were_made": "The learned potential PET-MAD-S 1.6 cooled 6 melts of about 100 atoms (starting temperature 3100 to 3700 K) at 68 to 81 K/ps, with its pressure corrected to DFT's, to 45% of their starting temperature, and then to 300 K in a few ps. VASP, in r²SCAN+rVV10 without spin, then relaxed each glass's atoms and volume at 0 K. Springs kept the hot anions from pairing. So fast a quench leaves more disorder than a real glass has, and the composition may really crystallise or unmix.", "cell": "Number 5 of 6. One cell's values scatter about the glass's.", "atoms_in_the_cell": {"In": 30, "O": 65, "Si": 5, "Sn": 2, "W": 2}, "structure": {"method": "A learned potential's quench, last relaxed in r²SCAN+rVV10 by our DFT code.", "cubic_cell_side_angstrom": 11.067, "positions_angstrom": {"In": [[9.78, 1.24, 9.07], [7.3, 1.75, 6.35], [1.54, 4.18, 0.53], [3.95, 9.72, 9.95], [9.03, 7.26, 4.99], [5.81, 6.09, 5.03], [6.51, 9.47, 5.89], [1.54, 7.17, 9.79], [0.54, 1.01, 3.28], [0.8, 9.84, 7.85], [4.7, 3.46, 1.01], [0.17, 4.34, 4.25], [3.88, 1.07, 6.98], [3.4, 8.54, 6.63], [6.03, 7.11, 8.44], [7.21, 9.19, 0.25], [0.98, 2.46, 6.93], [2.04, 9.31, 1.3], [2.07, 1.3, 9.83], [10.74, 6.83, 1.57], [9.2, 10.07, 2.88], [8.0, 3.69, 3.68], [4.13, 0.22, 3.3], [3.83, 4.84, 7.63], [9.0, 7.98, 8.4], [7.56, 4.58, 10.17], [1.06, 8.92, 4.17], [4.76, 6.7, 0.22], [0.71, 6.46, 6.8], [2.75, 5.9, 3.11]], "O": [[8.83, 2.96, 5.71], [4.27, 0.62, 9.15], [3.11, 7.92, 10.98], [10.93, 4.3, 6.68], [7.85, 1.14, 8.38], [8.77, 9.53, 9.78], [2.65, 8.93, 8.52], [4.93, 5.6, 9.32], [6.53, 0.29, 10.96], [0.42, 2.43, 9.01], [4.62, 4.38, 5.58], [4.24, 3.73, 3.11], [0.03, 7.91, 8.48], [0.45, 5.73, 10.89], [5.64, 2.17, 7.44], [5.15, 1.36, 1.88], [2.68, 10.85, 0.07], [8.78, 6.06, 1.51], [8.02, 11.0, 5.53], [0.42, 8.34, 0.15], [7.3, 5.19, 6.4], [3.19, 8.61, 4.57], [1.91, 0.54, 7.44], [9.15, 3.47, 11.0], [6.91, 5.43, 3.29], [9.02, 8.86, 1.23], [0.17, 10.38, 1.82], [9.39, 0.8, 0.11], [0.27, 10.85, 9.63], [10.18, 8.1, 3.52], [10.51, 10.56, 4.6], [7.14, 8.58, 7.62], [6.04, 3.08, 10.37], [8.65, 3.85, 8.35], [4.62, 6.94, 3.41], [2.13, 10.81, 3.5], [7.81, 6.47, 9.4], [7.55, 2.26, 1.69], [0.41, 2.32, 1.19], [0.8, 2.44, 4.78], [5.44, 9.72, 4.08], [0.97, 4.97, 2.42], [4.74, 10.2, 6.74], [2.94, 3.0, 7.5], [9.46, 8.97, 6.36], [2.96, 2.85, 10.97], [5.62, 8.48, 10.12], [1.58, 7.65, 2.55], [1.57, 5.8, 4.96], [6.39, 2.68, 4.53], [9.59, 6.39, 6.93], [9.55, 1.1, 2.77], [4.06, 1.69, 4.88], [9.73, 3.59, 2.64], [9.35, 5.2, 4.68], [2.17, 5.99, 8.15], [4.71, 6.87, 6.74], [7.09, 7.76, 4.83], [3.47, 5.29, 1.11], [4.03, 9.33, 2.11], [6.44, 7.53, 1.47], [10.26, 0.33, 7.1], [7.22, 10.62, 2.16], [1.23, 8.52, 6.2], [6.35, 5.12, 0.8]], "Si": [[7.22, 6.13, 1.83], [6.67, 0.9, 1.45], [4.41, 8.57, 3.49], [9.56, 10.52, 5.94], [4.79, 3.13, 4.51]], "Sn": [[10.28, 9.92, 0.02], [6.09, 1.44, 9.32]], "W": [[8.97, 4.54, 6.75], [9.64, 2.34, 1.24]]}}, "density": {"method": "The volume that VASP's r²SCAN+rVV10 gave after the learned potential's quench.", "known_error": "It was 4% from the measured density (root mean square) in 45 oxide glasses and dense films.", "g_per_cm3": 6.41}, "thermal_conductivity": {"method": "Calculated by the harmonic theory of Allen and Feldman, in r²SCAN+rVV10 without spin, by our plane-wave PAW DFT code. That relaxed the cell's atoms again at its volume, to 0.003 eV/Å, and found its force constants by perturbation theory, at 500 eV and Γ. They were interpolated to 4×4×4 wavevectors, with the long-ranged forces of the Born charges. A mode's diffusivity sums its couplings to the others by the heat flux, and we gave that sum's delta function a Gaussian's standard deviation of 1 meV, which is four spacings of the lower half of the modes. The modes have Bose–Einstein statistics, and the structure is frozen at every temperature. Anharmonicity, the long free paths of sound waves, any electrons' heat and a film's interfaces are left out.", "known_error": "It usually reads low, and it failed its check on films. For about 55 bulk oxide glasses at room temperature, it gave a median 0.8 of the measured value, and 0.65 to 1.1 for eight in ten. About a quarter of those were measured as diffusivities, which we multiplied by our own heat capacities. For 19 oxide and nitride films the median was 0.8 too, but that range was 0.5 to 1.6, and it predicted the changes between one laboratory's films no better than assuming none. In–Zn and In–Ga–Zn oxides read 0.45 to 0.75, and no oxide of Hf or Zr could be checked. Other temperatures are nearly unchecked, and the cold values can be much lower still, as Si₃N₄'s was at 100 K.", "at_300_k_w_per_m_k": 0.699, "along_x_y_and_z_at_300_k_w_per_m_k": [0.714, 0.671, 0.71], "by_temperature_w_per_m_k": {"100 K": 0.401, "150 K": 0.52, "200 K": 0.602, "250 K": 0.659, "300 K": 0.699, "400 K": 0.747, "500 K": 0.774, "600 K": 0.789}}, "dielectric_response": {"method": "Perturbation theory in r²SCAN+rVV10 by our DFT code, on a shifted 2×2×2 mesh, with the ions' part from the harmonic modes at Γ. One soft mode can dominate that part in a cell.", "known_error": "These weren't themselves checked against measurements. In 356 oxide cells both constants were a median 2% above those of a method in VASP, whose static constant erred by about 25% against measured oxides. That one was 1.6 to 1.8 times too high for five of nine films with much La or Zr, and only 0.4 to 0.6 of the four highest measured constants, those of Nb₂O₅, SrTa₂O₆, LaLuO₃ and a bismuth borate.", "electronic_dielectric_constant": 4.15, "static_dielectric_constant": 14.4, "mean_born_charges_e": {"In": 3.31, "O": -2.09, "Si": 3.27, "Sn": 3.88, "W": 6.19}}, "run_times": ["r²SCAN+rVV10 relaxation, perturbation theory with a field and Allen–Feldman sums in our DFT code (104 atoms): 749 s on 16 vCPUs (AMD EPYC)."]}